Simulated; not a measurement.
{"formula": "Zr2PtGe2", "space_group": "C2/m", "property": "relaxed structure and formation energy", "method": {"name": "r²SCAN", "program": "dft", "known_error": "On alloys and other crystals with few anions or none in our tests, it missed measured formation enthalpies by 0.05 eV per atom and volumes by 1.5% on average. Its competing phases and elements may have used any of our builds. Put on one zero, their energies agreed within 0.13 meV per atom in nine of ten, but about one magnetic run in fifty ended in another state."}, "notes": ["A learned potential took the relaxation's first steps, and DFT finished it. No distortion of lower symmetry was looked for, except any that an order of spins or orbitals brings, so the crystal may be unstable against one.", "The values with spin–orbit coupling rest on a further run, with no atom moved. All the others leave it out.", "The hull is built from a list of measured and predicted phases of these elements, in the same method. Most of those were relaxed by a learned potential and then loosely by DFT, which in a few left the potential's cell as it was.", "In our tests the cohesive energies of 22 transition metals missed by 0.4 eV per atom on average, and a compound carries its elements' errors in proportion.", "The states at the Fermi level are averaged over about 0.1 eV.", "A label such as Zr1 counts that element's sites, in the structure's order.", "The formation energy is relative to ω-Zr (lower in r²SCAN than its usual form), fcc Pt and diamond Ge.", "Our list of phases has no other structure of this formula, so none was compared."], "structure": {"cell": {"a": 10.098, "b": 4.088, "c": 9.879, "beta": 117.17}, "sites": [["Zr", "4i", 0.0059, 0, 0.1801], ["Zr", "4i", 0.182, 0, 0.6036], ["Pt", "4i", 0.2848, 0, 0.1655], ["Ge", "4i", 0.3591, 0, 0.9452], ["Ge", "4i", 0.4592, 0, 0.6117]], "relaxed_in": "r²SCAN", "before_relaxation": {"source": "a calculated one from the Alexandria database", "space_group": "C2/m", "cell": {"a": 10.176, "b": 4.114, "c": 9.891, "beta": 117.06}, "sites": [["Zr", "4i", 0.0063, 0, 0.1804], ["Zr", "4i", 0.1822, 0, 0.6032], ["Pt", "4i", 0.2858, 0, 0.1651], ["Ge", "4i", 0.3593, 0, 0.9436], ["Ge", "4i", 0.4586, 0, 0.6111]]}}, "values": {"formation_energy_eV_per_atom": -0.945, "energy_above_hull_meV_per_atom": 78, "cohesive_energy_eV_per_atom": 5.91, "band_gap_eV": 0.0, "states_at_fermi_level_per_eV_per_atom": 0.35, "unenhanced_sommerfeld_coefficient_mJ_per_K2_per_mol_of_atoms": 0.83, "density_g_per_cm3": 9.57, "volume_Å3_per_atom": 18.14, "magnetic_order": "none", "formation_energy_with_spin_orbit_eV_per_atom": -0.941, "band_gap_with_spin_orbit_eV": 0.0, "states_at_fermi_level_with_spin_orbit_per_eV_per_atom": 0.34, "dimensions_of_bonding": 3, "is_polar": false, "nearest_neighbours_Å": {"Pt–Ge": 2.46, "Zr–Ge": 2.76}, "neighbours": {"Zr1": "7 Ge at 2.81 to 3.31 Å, 4 Pt (1 at 2.89, 2 at 2.98 and 1 at 3.33 Å) and 5 Zr at 3.45 to 3.72 Å", "Zr2": "6 Ge at 2.76 to 3.07 Å, 2 Pt at 2.97 Å and 7 Zr at 3.29 to 3.72 Å", "Pt": "4 Ge (2 at 2.46, 1 at 2.52 and 1 at 2.61 Å) and 6 Zr at 2.89 to 3.33 Å", "Ge1": "3 Pt (2 at 2.46 and 1 at 2.61 Å), 1 Ge at 2.54 Å and 6 Zr at 2.94 to 3.31 Å", "Ge2": "1 Pt at 2.52 Å, 1 Ge at 2.69 Å and 7 Zr at 2.76 to 3.07 Å"}, "shortest_distances_of_other_pairs_Å": {"Pt–Pt": 3.64}, "lowest_mixture_of_other_formulas": [{"formula": "ZrPtGe", "space_group": "F-43m", "share_of_atoms": 0.6, "formation_energy_eV_per_atom": -1.122, "structure_is_by_analogy": true}, {"formula": "ZrGe", "space_group": "Pnma", "share_of_atoms": 0.4, "formation_energy_eV_per_atom": -0.875, "structure_is_from": "the Materials Project"}], "energy_above_that_mixture_meV_per_atom": 78}, "notes_on_the_results": {"notes": ["The ZrPtGe in the mixture lies 58 meV per atom below a measured form, which is in space group Pnma (COD 8103046).", "No lower state came from starting with parallel spins."]}, "run_times": {"relaxation_and_ground_state": ["The learned potential PET-MAD, first guess at the structure, which DFT may not use (10 atoms): 12 s on 4 vCPUs (AMD EPYC).", "r²SCAN single point, 2 runs (10 atoms): 16 s (200 k-points, light settings) and 22 s (64 k-points, spin-polarised) on 4 vCPUs (Intel Xeon).", "r²SCAN single point, 3 runs (10 atoms): from 6 s (200 k-points, spin-polarised, light settings) to 13 s (540 k-points) on 16 vCPUs, summing to 26 s.", "r²SCAN relaxation (10 atoms, 240 k-points, 7 steps): 16 s on 16 vCPUs (Intel Xeon).", "r²SCAN single point with band energies (10 atoms, 288 k-points, bands at 346 k-points): 19 s on 16 vCPUs (Intel Xeon).", "r²SCAN single point with density of states (10 atoms, 135 k-points, 1,080-point k-mesh for the density of states): 18 s on 16 vCPUs (Intel Xeon).", "r²SCAN+SOC single point with density of states (10 atoms, 135 k-points, 1,080-point k-mesh for the density of states): 67 s on 16 vCPUs (Intel Xeon).", "Together these used 42 vCPU-minutes."]}}